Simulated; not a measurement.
{"material": "amorphous Ge₃₀S₄₀Se₃₀", "family": "infrared chalcogenide glasses", "design": {"base": "Se", "second": "Ge", "second_percent": 30, "third": "S", "third_percent": 40, "fourth": null, "fourth_percent": 0}, "nominal_atomic_percent": {"Ge": 30.0, "S": 40.0, "Se": 30.0}, "method": "One cell of this glass, which learned potentials quenched from the melt and DFT then relaxed. One cell's values scatter about the glass's. The melts were cooled under a load, which was chosen to bring six trial glasses near their measured densities. So fast a quench leaves more disorder than a real glass has, and the composition may really crystallise or unmix. VASP then calculated the cells in r²SCAN+rVV10 at one k-point, without spin. A cell counts as relaxed if no force is over 0.15 eV/Å. A learned potential proposes how the ions follow a strain or a field, and directions in which it slides are pinned. That can leave one cell's modulus a fifth too high. The moduli are Voigt's averages, an upper bound. Neighbours are counted within 0.4 Å of the sum of their covalent radii but not across four-membered rings, and their means are over the atoms. The mean bond length averages each kind of bond's median. The formation energy is from the elements' crystals and molecules, whose runs had their own cutoff and k-meshes, with no correction. The electrons' responses are plain r²SCAN's. The spectrum is of independent electrons on a finer mesh, with the empty bands raised by HSE06's shift. Tauc's line is fitted where α is 100,000 to 400,000 per cm. The index is at 1550 nm, from that spectrum alone. The index leaves out the defects' absorption, below the Tauc gap or under 0.25 eV in r²SCAN. A nearly gapless cell's index can be a fifth from the others'.", "check_against_measurements": {"summary": "Against measurements on chalcogenide films and glasses, this method's mean error, and its root-mean-square error in a change, were: density 3% low and 4% (32 cases, and 1 with no value); Young's modulus 14% low and 20% (32 cases); index 7% high and 11% (18 cases); dielectric constant κ 4% high and 24% (8 cases, and 2 with no value); Tauc gap 22% low and 29% (27 cases). Over amorphous materials of all sorts, they were 1% high and 2% for 50 bond lengths, and 1% high and 13% for 53 coordination numbers. Between like materials the Tauc gap did no better than predicting no change. There were too few cases to judge dielectric constant κ. No formation energy or thermal conductivity was compared.", "properties": {"density": {"bar": "met", "least_change_taken_as_resolved": "10%"}, "Young's modulus": {"bar": "missed, with an error in a change of 20%, against a bar of 13% and 44% for predicting no change", "least_change_taken_as_resolved": "22%"}, "refractive index": {"bar": "missed, with an error in a change of 11%, against a bar of 3.5% and 22% for predicting no change", "least_change_taken_as_resolved": "13%"}, "mean bond length": {"bar": "missed, with an error in a change of 2.7% among films, against a bar of 2% and 22% for predicting no change", "least_change_taken_as_resolved": "4%"}, "mean coordination number": {"bar": "missed, with an error in a change of 13% (15% among films), against a bar of 10% and 69% for predicting no change", "least_change_taken_as_resolved": "17%"}}, "failed": {"Tauc gap, between like materials": "an error in a change of 29%, against a bar of 9% and 24% for predicting no change"}}, "atoms_in_the_cell": {"Ge": 30, "S": 40, "Se": 30}, "density_g_per_cm3": 3.318, "youngs_modulus_gpa": 19.488, "mean_coordination": 2.6, "mean_bond_length_angstrom": 2.29, "formation_energy_ev_per_atom": -0.242, "static_dielectric_constant": 6.682, "refractive_index": 2.205, "tauc_gap_ev": 2.355, "bulk_modulus_gpa": 12.162, "shear_modulus_gpa": 7.903, "electronic_dielectric_constant": 4.911, "hse06_gap_between_levels_at_gamma_ev": 2.126, "failures": [], "structure_from_the_learned_potential": {"cubic_cell_side_angstrom": 14.347, "positions_angstrom": {"Ge": [[5.647, 14.011, 2.509], [8.139, 2.107, 1.425], [6.572, 3.756, 10.292], [6.318, 0.516, 5.806], [11.277, 3.549, 3.57], [2.781, 5.223, 13.912], [14.299, 11.426, 10.0], [8.193, 1.466, 12.317], [8.85, 12.299, 10.758], [13.312, 4.235, 9.881], [5.569, 11.262, 11.48], [13.76, 1.094, 3.212], [13.862, 7.811, 9.835], [10.931, 6.477, 10.737], [7.349, 7.387, 4.818], [12.676, 6.631, 3.918], [7.986, 11.934, 7.34], [11.239, 11.925, 8.518], [3.837, 12.224, 0.054], [12.278, 12.409, 2.765], [5.109, 2.191, 7.762], [5.541, 3.167, 13.565], [5.676, 5.336, 6.852], [6.207, 8.683, 7.813], [2.773, 13.207, 10.774], [8.216, 7.97, 1.483], [9.551, 7.192, 13.284], [14.235, 0.705, 10.182], [14.32, 4.324, 2.036], [12.175, 9.508, 2.868]], "S": [[8.391, 6.007, 0.421], [8.388, 2.439, 10.328], [7.226, 2.13, 7.067], [5.825, 11.552, 13.675], [11.662, 6.626, 12.852], [12.14, 3.958, 1.562], [13.638, 10.876, 1.887], [4.08, 3.808, 6.606], [4.5, 0.159, 7.1], [10.726, 11.142, 10.53], [9.896, 10.822, 7.077], [8.818, 7.004, 11.176], [7.588, 10.505, 11.001], [11.716, 7.939, 9.271], [6.065, 1.143, 12.847], [13.486, 2.488, 11.302], [1.95, 11.904, 9.163], [4.305, 6.343, 0.775], [3.923, 14.197, 1.099], [8.107, 8.081, 6.833], [4.227, 7.79, 13.612], [14.32, 5.925, 10.98], [11.152, 5.34, 4.904], [8.226, 13.474, 8.954], [0.283, 5.535, 3.878], [11.091, 4.459, 9.837], [13.229, 11.03, 8.073], [7.022, 5.187, 5.091], [4.72, 2.613, 9.892], [6.312, 4.804, 12.242], [3.214, 11.664, 3.439], [9.109, 7.786, 3.53], [2.101, 0.938, 10.34], [3.292, 3.094, 13.56], [9.356, 9.169, 14.311], [3.026, 6.727, 12.257], [7.054, 5.268, 8.683], [6.246, 3.374, 1.318], [12.602, 2.205, 4.75], [5.976, 10.896, 7.512]], "Se": [[9.496, 2.652, 13.918], [12.812, 8.705, 5.028], [13.465, 0.511, 7.932], [7.793, 14.076, 1.485], [9.016, 2.79, 3.539], [13.426, 13.165, 11.386], [2.026, 12.398, 12.894], [0.722, 7.837, 7.773], [4.129, 9.508, 10.658], [5.081, 13.288, 10.392], [7.988, 13.246, 5.353], [14.236, 4.154, 7.659], [12.899, 12.746, 5.022], [0.062, 9.51, 11.416], [11.221, 14.345, 8.356], [9.425, 13.805, 12.466], [12.312, 0.1, 1.589], [12.048, 7.432, 1.759], [6.174, 9.108, 1.735], [0.569, 13.792, 4.436], [10.347, 11.053, 2.967], [5.502, 1.586, 3.877], [0.498, 5.517, 0.06], [1.632, 5.684, 7.914], [5.785, 7.974, 10.097], [5.382, 8.338, 3.872], [5.341, 12.008, 3.841], [4.479, 7.427, 6.694], [3.026, 10.534, 1.553], [1.173, 2.312, 2.194]]}}, "structure_relaxed_by_dft": {"cubic_cell_side_angstrom": 14.29, "positions_angstrom": {"Ge": [[5.613, 13.965, 2.532], [8.09, 2.09, 1.465], [6.568, 3.759, 10.291], [6.304, 0.499, 5.807], [11.215, 3.56, 3.568], [2.775, 5.247, 13.842], [0.002, 11.373, 9.943], [8.18, 1.474, 12.306], [8.818, 12.251, 10.735], [13.293, 4.192, 9.806], [5.539, 11.208, 11.426], [13.669, 1.098, 3.189], [13.814, 7.775, 9.757], [10.887, 6.437, 10.658], [7.297, 7.362, 4.8], [12.624, 6.619, 3.907], [7.965, 11.851, 7.319], [11.208, 11.855, 8.503], [3.824, 12.204, 0.048], [12.124, 12.388, 2.728], [5.096, 2.168, 7.791], [5.523, 3.186, 13.549], [5.641, 5.322, 6.859], [6.207, 8.628, 7.827], [2.791, 13.199, 10.703], [8.176, 7.913, 1.481], [9.508, 7.122, 13.221], [14.181, 0.712, 10.129], [14.244, 4.318, 1.99], [12.094, 9.484, 2.832]], "S": [[8.383, 5.936, 0.447], [8.387, 2.437, 10.315], [7.214, 2.105, 7.084], [5.814, 11.511, 13.626], [11.621, 6.533, 12.77], [12.05, 3.995, 1.545], [13.533, 10.887, 1.849], [4.046, 3.783, 6.642], [4.473, 0.142, 7.093], [10.687, 11.066, 10.521], [9.869, 10.728, 7.064], [8.763, 6.942, 11.106], [7.569, 10.438, 10.962], [11.655, 7.967, 9.248], [6.057, 1.143, 12.856], [13.37, 2.459, 11.263], [1.98, 11.898, 9.073], [4.34, 6.324, 0.728], [3.9, 14.178, 1.1], [8.095, 8.015, 6.825], [4.279, 7.785, 13.49], [14.269, 5.893, 10.911], [11.092, 5.347, 4.917], [8.224, 13.424, 8.912], [0.285, 5.512, 3.853], [11.075, 4.467, 9.652], [13.196, 10.963, 8.025], [6.971, 5.158, 5.079], [4.706, 2.615, 9.922], [6.332, 4.816, 12.238], [3.145, 11.697, 3.391], [9.074, 7.73, 3.528], [2.11, 0.986, 10.255], [3.276, 3.102, 13.55], [9.305, 9.113, 14.239], [3.057, 6.676, 12.145], [7.076, 5.224, 8.646], [6.219, 3.38, 1.369], [12.596, 2.263, 4.747], [5.948, 10.837, 7.511]], "Se": [[9.48, 2.644, 13.919], [12.776, 8.713, 4.991], [13.418, 0.522, 7.88], [7.764, 14.0, 1.521], [8.993, 2.713, 3.586], [13.382, 13.098, 11.313], [2.026, 12.376, 12.813], [0.622, 7.749, 7.641], [4.095, 9.469, 10.602], [5.106, 13.253, 10.336], [7.96, 13.164, 5.326], [0.029, 4.009, 7.646], [12.74, 12.699, 4.996], [0.171, 9.454, 11.336], [11.179, 14.271, 8.338], [9.435, 13.772, 12.415], [12.149, 0.157, 1.585], [11.974, 7.398, 1.743], [6.127, 9.04, 1.71], [0.49, 13.691, 4.396], [10.216, 10.994, 2.931], [5.511, 1.617, 3.891], [0.482, 5.526, 0.035], [1.673, 5.673, 7.867], [5.765, 7.922, 10.104], [5.326, 8.29, 3.855], [5.283, 11.978, 3.858], [4.443, 7.417, 6.716], [3.008, 10.515, 1.539], [1.121, 2.271, 2.094]]}}, "run_times": ["melt and quench on a learned NEP in LAMMPS, and an anneal on PET-MAD-S 1.6, 6 runs (100 atoms): 1,277 to 2,229 s each on 4 vCPUs (AMD EPYC).", "r²SCAN+rVV10 relaxation in VASP, 6 runs (100 atoms): 348 to 1,333 s each on 16 vCPUs (AMD EPYC).", "r²SCAN response to a field in VASP, 4 runs (100 atoms): 1,234 to 1,861 s each on 16 vCPUs (AMD EPYC, Intel Xeon).", "r²SCAN+rVV10 force constants in VASP, 4 runs (100 atoms): 435 to 1,024 s each on 16 vCPUs (AMD EPYC).", "r²SCAN+rVV10 elastic constants in VASP, 6 runs (100 atoms): 1,081 to 1,855 s each on 16 vCPUs (AMD EPYC, Intel Xeon).", "HSE06 levels in VASP, 4 runs (100 atoms): 150 to 246 s each on 16 vCPUs (AMD EPYC, Intel Xeon).", "r²SCAN optical spectrum in VASP, 4 runs (100 atoms): 543 to 1,214 s each on 16 vCPUs (AMD EPYC)."]}